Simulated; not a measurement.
{"formula": "Ag2ScInO4", "space_group": "P-3m1", "property": "point defect", "of": {"defect": "In vacancy"}, "method": {"name": "HSE06 supercell at one k-point, with the atoms held where r²SCAN left them after a search in PBEsol, and corrected for its size", "program": "VASP 6.6.1, with our DFT code for the band gap and the permittivities, and pydefect 0.10.1 for the correction", "known_error": "This sort of defect wasn't checked systematically, but donors' levels deeper than 0.1 eV were 0.3 eV from measured ones on average, and anion vacancies' 0.5 eV; it binds localised holes less deeply than our study in r²SCAN, by up to 2 eV in the widest gaps."}, "notes": ["Charges from +3 to −3 were calculated, in a supercell of 72 atoms whose images lie 9.7 Å apart. There, at one mean-value k-point, away from Γ, VASP relaxed 41 defect structures with PBEsol, and then, with r²SCAN, the best at each charge that the defect held. A relaxation stops, often at its first step in the second functional, once it is predicted to gain under 4 meV more in the first or 8 meV in the second, and that gain is counted. One that runs out of steps may have up to 50 meV left. The size correction (after Kumagai and Oba) uses a static permittivity of 7.9 to 11.8 by axis.", "At a charge of −1 or above, the vacancy's holes can bond the anions around it in many ways. So further starting structures brought those anions together, or moved one towards the empty site. The most promising new structures, if any, were also relaxed in r²SCAN, and count where it finds them clearly lower. A still lower one isn't ruled out.", "Only the nearest neighbours are listed, so longer bonds may be left out.", "The remaining notes are on the crystal's structure and ground state.", "r²SCAN puts Cu's and Ag's filled d levels too high, so such a compound's gap is typically 0.8 to 1.5 eV too narrow, and can close."], "caution": "Some of these results are doubtful; see the notes after them.", "values": {"host_band_gap_eV": 2.18, "stable_charges": null, "transition_levels": [{"charges": "+1/-2", "above_valence_band_eV": null, "below_conduction_band_eV": null}, {"charges": "-2/-3", "above_valence_band_eV": 1.23, "below_conduction_band_eV": 0.94}]}, "structure": {"cell": {"a": 3.243, "c": 12.524}, "sites": [["Ag", "2d", "1/3", "2/3", 0.246], ["Sc", "1a", 0, 0, 0], ["In", "1b", 0, 0, 0.5], ["O", "2d", "1/3", "2/3", 0.0805], ["O", "2d", "1/3", "2/3", 0.4126]], "relaxed_in": "r²SCAN", "starting_structure": "a calculated one from the Open Quantum Materials Database"}, "ground_state": {"method": "r²SCAN", "program": "our DFT code", "energy_above_hull_meV_per_atom": 3, "magnetic_order": "none"}, "notes_on_the_results": {"notes": ["VASP then ran HSE06 on four of the defect's structures and on the perfect cell, with the atoms held. Those are the states that were stable in r²SCAN or might become so, and the hybrid hasn't tested any other charge. The valence-band top is the perfect cell's highest level, moved by r²SCAN's step from its k-point to the true top, and the gap of 2.2 eV is HSE06's by our DFT code.", "As the Fermi level rises through the gap, the defect's charge seems to go from +1 to −2, then −3. (+1/−2) isn't settled: at a charge of 0, a further hole may well be held like the one before it, but this method can't show by how much. The charge of +1 may not be stable at all, since the state at a charge of −1 may lie lower. (−2/−3) lies 1.23 eV above the valence-band top and 0.94 eV below the conduction-band bottom.", "Counting from the valence-band top, the study from r²SCAN's energies, in the same gap, has (+1/−1) not settled; (−1/−2) not settled; (−2/−3) at 1.30 eV. That study's energy at a charge of −2 isn't plain r²SCAN's, whose self-interaction tends to spread a carrier. The trapped hole's energy is taken from its orbital, as calculated in the same structure without that carrier. Not all of that study's levels are settled.", "At a charge of −3, its 6 nearest O (at first 2.17 Å away) move about 0.2 Å outwards. At a charge of −2, with one unpaired electron and 71% of the atoms' spin on one O, its 6 nearest O (at first 2.17 Å away) move about 0.2 Å outwards. At a charge of +1, one O atom nearby moves 1.9 Å, into the empty site, and then has 2 O at 1.48 Å.", "At a charge of +1, HSE06 leaves a force of 1.2 eV/Å, net of any in the perfect cell, on an atom, so that state might gain up to some tenths of an eV by relaxing. With self-interaction taken out, the study in r²SCAN traps a hole 1.30 eV from the valence-band top, at a charge of −2. Methods can differ by half an eV or more on such a carrier, even on one structure.", "These further numbers aren't settled. By HSE06's own states, at +1, −2 and −3, (+1/−2) lies 0.38 eV above the valence-band top.", "The study in r²SCAN has these doubts, which the hybrid hasn't tested. With the Fermi level at the valence-band top, Ag on In's site and a distant vacancy of Ag together cost 3.4 eV less, so there this vacancy may turn into such a pair."]}, "run_times": {"this_property": ["Our DFT code, r²SCAN single point (8 atoms, 98 k-points): 7 s on 4 vCPUs (Intel Xeon).", "Our DFT code, HSE06 single point with band energies (8 atoms, 225 k-points, bands at 2 k-points): 63 s on 16 vCPUs (AMD EPYC).", "Our DFT code, r²SCAN single point with band energies (8 atoms, 225 k-points, bands at 4 k-points): 7 s on 4 vCPUs (Intel Xeon).", "Our DFT code, r²SCAN DFPT Γ-point phonons, permittivity and Born charges with their ground state (8 atoms, 225 k-points, further k-points of its own for the field's response): 25 s on 16 vCPUs (AMD EPYC).", "pydefect, finite-size charge corrections, 51 runs: 2 to 5 s each on 4 vCPUs, summing to 2.0 min.", "Its runs, timed or not, include those on the perfect crystal, and the semilocal search for the defect's structures."]}}